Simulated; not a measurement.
{"formula": "KAgAlF6", "space_group": "C2", "property": "magnetic ordering temperature, exchange couplings and magnons", "method": {"name": "r²SCAN fit to collinear orders' energies, with a classical Monte Carlo", "program": "The DFT code and UppASD 6.0.2", "known_error": "Our tests had too few crystals with such spins to give its error."}, "notes": ["These values belong to the calculated collinear order, which may well not be the real one, and another order would have others.", "The couplings are from the energies of collinear orders, with the relaxed crystal held. 20 runs were made, in cells of up to 36 atoms. The k-meshes have 36 to 75 points.", "The Curie–Weiss temperature is much rougher than an ordering temperature, and can have the wrong sign where couplings compete.", "A coupling's neighbours are the number of such pairs that an atom of its first site has, on average.", "With the same couplings, quantum spins S would have mean-field and Curie–Weiss temperatures (S + 1)/S times as large as these classical ones.", "The remaining notes are on the crystal's structure and ground state.", "r²SCAN can choose the wrong magnetic order, or give one to a crystal that really has none."], "caution": "Some of these results are doubtful; see the notes after them.", "values": {"curie_temperature_K": null, "mean_field_temperature_K": null, "curie_weiss_temperature_K": 1.5, "model_keeps_the_order": null, "magnon_bandwidth_meV": null, "mean_spins_with_what_they_induce_μB": {"Ag": 1.0}, "chief_couplings": [{"pair": "Ag–Ag", "distance_Å": 5.4, "neighbours": 4, "J_meV": 0.07}, {"pair": "Ag–Ag", "distance_Å": 5.61, "neighbours": 2, "J_meV": 0.05}, {"pair": "Ag–Ag", "distance_Å": 7.63, "neighbours": 4, "J_meV": 0.0}]}, "structure": {"cell": {"a": 5.608, "b": 9.224, "c": 5.477, "beta": 91.62}, "sites": [["K", "2a", 0, 0, 0], ["Ag", "2b", 0, 0.6702, 0.5], ["Al", "2b", 0, 0.3336, 0.5], ["F", "4c", 0.1203, 0.4828, 0.6926], ["F", "4c", 0.1273, 0.2065, 0.7056], ["F", "4c", 0.2195, 0.834, 0.6692]], "relaxed_in": "r²SCAN", "starting_structure": "a calculated one from the Alexandria database"}, "ground_state": {"method": "r²SCAN", "program": "dft", "energy_above_hull_meV_per_atom": 51, "magnetic_order": "ferromagnetic", "kind_of_order_is_decided_in_this_method": false}, "notes_on_the_results": {"notes": ["They are fitted to E = −Σ J e·e over pairs of unit vectors, so a positive J favours parallel spins. There are 7 couplings, out to 7.9 Å, which take in those of longer bonds. Of the couplings, 4 are too small to tell from none, and taken as none. The fit misses the energies by 0.00 meV per spin, where those energies span 0.30 meV per spin. Divalent silver is like divalent copper, for which KCuF₃ came out over four times too warm, and it has hardly been tested here.", "All of one atom's couplings add up to: Ag +0.40 meV.", "Cooled in UppASD, the model ends in another collinear order, 0.01 meV per spin below this order. That gain is 2.5% of the cooled state's energy. In that state the Ag–Ag pairs at 7.63 Å that are parallel in this order have a mean cosine of −1.00. The gain is under twice what the fit misses its own energies by, so it doesn't show which state is really lower.", "In a classical Monte Carlo (UppASD) the cooled state orders at 0.92 K, against 1.6 K in mean field. Since that state isn't the collinear order that was calculated, neither of its temperatures is given as a value.", "The remaining notes are on the crystal's structure and ground state.", "The magnetic order is undecided, since the lowest states are too close to rank with confidence.", "Without a U, the gap in r²SCAN of a compound with moments on an open d shell can be several times too narrow."]}, "run_times": {"this_property": ["r²SCAN single point, 20 runs (spin-polarised): from 9 s (18 atoms, 75 k-points) to 60 s (36 atoms, 36 k-points) on 16 vCPUs (Intel Xeon), summing to 9.3 min.", "UppASD, classical Heisenberg Monte Carlo temperature scan with the model's ground state (1 spin and 5 couplings per cell, supercells of some thousands of spins): 26 s on 16 vCPUs (Intel Xeon).", "Together these used 2.6 vCPU-hours."]}}